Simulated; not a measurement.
{"formula": "C9H20O4S2", "space_group": "P-1", "property": "band gap", "method": {"name": "HSE06, without phonons or spin–orbit coupling, but for the values that name the coupling", "program": "dft", "known_error": "In our tests on crystals of molecules or rare-gas atoms, HSE06's gap was 2 to 4.6 eV narrower than our G₀W₀'s and 3.8 narrower than one measured band gap, though 0.3 above one edge of absorption."}, "notes": ["Coordinates of k are in the reciprocal axes of the conventional cell."], "structure": {"cell": {"a": 5.413, "b": 7.914, "c": 13.654, "alpha": 97.12, "beta": 95.99, "gamma": 90.72}, "sites": [["C", "2i", 0.0274, 0.2505, -0.0003], ["C", "2i", 0.0418, 0.2759, 0.1127], ["C", "2i", 0.176, 0.1567, 0.6037], ["C", "2i", 0.2399, 0.7611, 0.0488], ["C", "2i", 0.2514, 0.7864, 0.1618], ["C", "2i", 0.2707, 0.651, 0.5654], ["C", "2i", 0.3122, 0.2852, 0.1574], ["C", "2i", 0.3355, 0.6769, 0.677], ["C", "2i", 0.4399, 0.171, 0.6555], ["H", "2i", 0.0506, 0.6068, 0.8622], ["H", "2i", 0.0556, 0.8295, 0.8616], ["H", "2i", 0.1237, 0.1348, 0.9745], ["H", "2i", 0.0694, 0.6528, 0.5501], ["H", "2i", 0.1265, 0.355, 0.9738], ["H", "2i", 0.0732, 0.2719, 0.623], ["H", "2i", 0.0747, 0.0476, 0.6231], ["H", "2i", 0.1642, 0.6802, 0.1908], ["H", "2i", 0.1653, 0.9043, 0.1901], ["H", "2i", 0.1839, 0.14, 0.5235], ["H", "2i", 0.2634, 0.5726, 0.7121], ["H", "2i", 0.268, 0.7973, 0.7111], ["H", "2i", 0.3367, 0.6449, 0.0246], ["H", "2i", 0.3391, 0.8669, 0.0239], ["H", "2i", 0.3326, 0.5289, 0.5318], ["H", "2i", 0.3509, 0.7523, 0.5301], ["H", "2i", 0.41, 0.168, 0.1371], ["H", "2i", 0.4149, 0.3929, 0.1366], ["H", "2i", 0.4564, 0.7184, 0.3608], ["H", "2i", 0.4546, 0.9441, 0.3605], ["O", "2i", 0.2308, 0.1667, 0.3237], ["O", "2i", 0.2342, 0.4787, 0.3221], ["O", "2i", 0.3181, 0.0496, 0.8155], ["O", "2i", 0.3195, 0.3625, 0.8142], ["S", "2i", 0.3383, 0.3154, 0.2894], ["S", "2i", 0.433, 0.2003, 0.7863]], "relaxed_in": "r²SCAN+rVV10", "starting_structure": "a measured one from the Crystallography Open Database"}, "values": {"band_gap_eV": 7.25, "gap_type": "indirect, but nearly direct", "valence_top_at": "zone-boundary point k = (0, 0, 0.5)", "conduction_bottom_at": "Γ", "least_direct_gap_eV": 7.27, "least_direct_gap_at": "Γ", "band_gap_with_spin_orbit_eV": 7.25}, "ground_state": {"method": "r²SCAN+rVV10", "program": "dft", "energy_above_hull_meV_per_atom": 111, "band_gap_eV": 6.15, "magnetic_order": "none"}, "notes_on_the_results": {"notes": ["At their nearest, the two edges' k-points lie 0.23 Å⁻¹ apart.", "Spin–orbit coupling doesn't change the gap in r²SCAN on this structure, and so is taken not to change HSE06's.", "The remaining notes are on the crystal's structure and ground state.", "Its volume ends 7% smaller than in the measured structure from which it began. The calculation leaves out thermal and zero-point expansion."]}, "run_times": {"this_property": ["HSE06 single point with band energies (70 atoms, 12 k-points, bands at 6 k-points): 25 s on 16 vCPUs (Intel Xeon).", "r²SCAN single point, 2 runs (70 atoms): 6 s (18 k-points) and 60 s (80 k-points) on 16 vCPUs (Intel Xeon).", "r²SCAN single point with band energies, 2 runs (70 atoms, 18 k-points): 27 s (bands at 29 k-points) and 69 s (bands at 109 k-points) on 16 vCPUs (Intel Xeon).", "r²SCAN+SOC single point with band energies (70 atoms, 18 k-points, with a search for the band edges over many further k-points): 45 s on 16 vCPUs (Intel Xeon).", "Together these used 62 vCPU-minutes.", "Of these, the runs added for a study of the band edges with spin–orbit coupling (methods run: r²SCAN, r²SCAN+SOC) used 55 vCPU-minutes.", "A calculation may also rest on runs that weren't added for it."]}}